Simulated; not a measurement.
{"formula": "Sm3Ga", "space_group": "Pm-3m", "property": "Bader charges", "method": {"name": "r²SCAN, with Bader's analysis of the density", "program": "our DFT code", "known_error": "In our tests on ten compounds of lanthanides with 4f in the core, our DFT code's charge on the lanthanide was 0.03 to 0.08 e higher than VASP's, and no other element's differed by more."}, "notes": ["A Bader charge is not an oxidation state: in a salt it's usually smaller, and in an alloy it also counts how the atoms share the space.", "Our own script averages the atoms' charges, and gives any maximum of the density on a bond between two like atoms of a non-metal or metalloid to those atoms.", "Electrons between the atoms, as in an electride, count as an atom's unless the density has a maximum there.", "The remaining notes are on the crystal's structure and ground state.", "A real form can lie above another if it is made at high pressure or temperature. DFT can also misrank two forms, as r²SCAN puts rutile above anatase, and hcp Co above bcc.", "Sm is calculated as trivalent, with its 4f electrons held in the core, so their moment and levels are left out. Its PAW file is pslibrary's, regenerated with an added f projector that was set by agreement with VASP."], "values": {"mean_charges_e": {"Sm": 0.62, "Ga": -1.85}, "mean_basin_volumes_Å3": {"Sm": 25.0, "Ga": 34.2}}, "structure": {"cell": {"a": 4.78}, "sites": [["Sm", "3c", 0, 0.5, 0.5], ["Ga", "1a", 0, 0, 0]], "relaxed_in": "r²SCAN", "starting_structure": "a calculated one from the Materials Project"}, "ground_state": {"method": "r²SCAN", "program": "our DFT code", "energy_above_hull_meV_per_atom": 81, "magnetic_order_without_4f_moments": "none"}, "notes_on_the_results": {"notes": ["The remaining notes are on the crystal's structure and ground state.", "Another structure of this formula, one from Alexandria in space group Immm, lies 31 meV per atom below the crystal."]}, "run_times": {"this_property": ["Our DFT code, r²SCAN single point with Bader charges (4 atoms, 2,048 k-points): 13 s on 4 vCPUs (AMD EPYC)."]}}